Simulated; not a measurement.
{"formula": "Ag2CdSiTe4", "space_group": "I-42m", "property": "point defect", "of": {"defect": "Co on Cd's site"}, "method": {"name": "r²SCAN+rVV10 supercell at one k-point, searched from several starting structures in PBEsol, corrected for its size, and set against HSE06's band edges", "program": "VASP 6.6.1, with our DFT code for the band edges and the permittivity, and pydefect 0.10.1 for the correction", "known_error": "Twenty-nine levels of Ti to Cu, nearly all in tetrahedral semiconductors, were 0.2 eV from measured ones on average, but both in gaps of over 3.5 eV were 0.8 too high; formation energies were 0.5 eV off for Schottky and Frenkel pairs, nearly all in halides, and a like calculation of neutral oxygen vacancies was 0.8 eV off."}, "notes": ["Charges from +3 to −3 were calculated, in a supercell of 48 atoms whose images lie 11.7 Å apart. There, at one mean-value k-point, away from Γ, VASP relaxed 35 defect structures with PBEsol, and then, with r²SCAN+rVV10, the best at each charge that the defect held. A relaxation stops, often at its first step in the second functional, once it is predicted to gain under 4 meV more in the first or 8 meV in the second, and that gain is counted. One that runs out of steps may have up to 50 meV left. The size correction (after Kumagai and Oba) uses a static permittivity of 11.0 to 12.1 by axis.", "Where Co has a partly filled d or f shell, its levels are less sure, since r²SCAN misplaces such a shell.", "The remaining notes are on the crystal's structure and ground state.", "r²SCAN+rVV10 puts Cu's and Ag's filled d levels too high, so such a compound's gap is typically 0.6 to 1.1 eV too narrow, and can close.", "With spin–orbit coupling a gap in r²SCAN+rVV10 is usually too narrow, so it needn't be nearer the real one than the gap without."], "caution": "Some of these results are doubtful; see the notes after them.", "values": {"host_band_gap_eV": 1.11, "stable_charges": [1, 0, -1], "transition_levels": [{"charges": "+1/0", "above_valence_band_eV": 0.01, "below_conduction_band_eV": 1.11}, {"charges": "0/-1", "above_valence_band_eV": 0.88, "below_conduction_band_eV": 0.23}], "formation_energy_with_fermi_level_at_valence_band_top_eV": {"+1": 1.02, "0": 1.03, "-1": 1.91, "-2": 3.85}, "formation_energy_with_fermi_level_in_mid_gap_eV": 1.03, "growth_for_these_energies": {"favours_the_defect": "most", "chemical_potentials_from_elements_at_0_K_eV": {"Co": -0.76, "Cd": -1.03}, "in_equilibrium_with": ["the phases into which the crystal would decompose, in its place", "elemental Te", "solid CdTe from the Materials Project", "solid Ag₈SiTe₆ from Alexandria", "solid CoSi from the Materials Project"]}, "unpaired_electrons": {"+1": 4, "0": 3, "-1": 2}, "capture_of_a_carrier": {"charge_before": -1, "captures": "hole", "zero_phonon_line_eV": 0.88, "relaxation_energy_eV": 0.13, "mean_phonon_energy_meV": 22, "huang_rhys_factor": 5.9, "classical_barrier_to_nonradiative_capture_eV": 1.13, "emission_peak_if_radiative_eV": 0.76, "emission_width_at_300_K_eV": 0.2}}, "structure": {"cell": {"a": 6.269, "c": 12.613}, "sites": [["Ag", "4d", 0, 0.5, 0.25], ["Cd", "2a", 0, 0, 0], ["Si", "2b", 0, 0, 0.5], ["Te", "8i", 0.2276, 0.2276, 0.3785]], "relaxed_in": "r²SCAN+rVV10", "starting_structure": "a calculated one, made by putting other elements into a structure from the Materials Project or the Crystallography Open Database and relaxing it with the learned potential PET-OMat"}, "ground_state": {"method": "r²SCAN+rVV10", "program": "our DFT code", "energy_above_hull_meV_per_atom": 13, "magnetic_order": "none"}, "notes_on_the_results": {"notes": ["Aligned by the mean electrostatic potential, HSE06's valence-band top lies 0.29 eV below r²SCAN+rVV10's, and its conduction-band bottom 0.19 eV above r²SCAN+rVV10's, whose gap is 0.64 eV with the supercell's settings. These values leave out spin–orbit coupling, which narrows the ground state's gap by 0.19 eV. Unless it is said below, a deep level stays put while those edges move, so its depth changes by that edge's shift.", "At a charge of +1, with four unpaired electrons and 69% of the atoms' spin on one Co, it has 4 Te at 2.59 to 2.62 Å, where Cd had 4 Te at 2.86 Å. At a charge of 0, with three unpaired electrons and 86% of the atoms' spin on one Co, it has 4 Te at 2.63 Å, where Cd had 4 Te at 2.86 Å. At a charge of −1, with two unpaired electrons and 96% of the atoms' spin on one Co, it has 4 Te at 2.59 to 2.65 Å, where Cd had 4 Te at 2.86 Å.", "These energies put the crystal 13 meV per atom above its competing phases of other formulas, which is within the functional's error, so it is taken as level with them, which narrows the chemical potentials' range or fixes them.", "At a charge of −1 the defect can capture a hole from the valence-band top, which frees 0.88 eV. The atoms then move, by 3.3 amu^½ Å in mass-weighted distance, and give 0.13 eV to phonons, so the emission peaks at 0.76 eV. Of that relaxation, 0.04 eV is the correction for the cell's size, mostly for the ions' polarisation beyond it. The motion and its forces are only those within the cell. By the forces that set off that motion, the phonons' mean energy is 22 meV, and so the Huang–Rhys factor is 5.9. That makes the band 0.12 eV wide at half its height in the cold, and 0.20 eV at 300 K. The two states' parabolas cross 1.1 eV up, which is the classical barrier to capture without light. Any error in HSE06's gap passes into these energies. Stiff modes rule the phonons' mean energy, so the Huang–Rhys factor is a lower bound. This isn't the light of a transition within Co's own d or f shells, which wasn't calculated. In our tests in GaN, this method's emission peaks were 0.15 to 0.9 eV too low.", "With the Fermi level at the valence-band top, the formation energy is 2.49 eV at a charge of +3, 2.24 eV at +2 and 6.27 eV at −3. By these runs those charges are never stable, and in a larger cell the defect may not keep them.", "At a charge of −2, where it isn't stable, the last carriers may be the band's own, which only so small a cell holds near the defect. The level (+1/0) lies inside r²SCAN's own valence band, and would leave the gap if it moved with that edge to HSE06's. The level (+1/0) lies so near the valence-band top that the charge +1 may not be stable. Places off the site weren't searched at a charge of +1, and so small an ion may lie lower at one. Only the nearest neighbours are listed, so longer bonds may be left out."]}, "run_times": {"this_property": ["Our DFT code, r²SCAN single point, 2 runs (8 atoms): 8 s (36 k-points) and 8 s (147 k-points) on 4 vCPUs (AMD EPYC).", "Our DFT code, r²SCAN single point with band energies, 5 runs (8 atoms): from 7 s (5×5×5 k-mesh, bands at 11 k-points) to 16 s (5×5×5 k-mesh, bands at 61 k-points) on 4 vCPUs, summing to 55 s.", "Our DFT code, HSE06 single point with band energies (8 atoms, 75 k-points, bands at 2 k-points): 79 s on 16 vCPUs (AMD EPYC).", "Our DFT code, HSE06 single point (8 atoms, 75 k-points): 25 s on 16 vCPUs (Intel Xeon 6975P-C).", "Our DFT code, r²SCAN DFPT Γ-point phonons, permittivity and Born charges with their ground state (8 atoms, 147 k-points, further k-points of its own for the field's response): 4.5 min on 4 vCPUs (Intel Xeon 6975P-C).", "pydefect, finite-size charge corrections, 38 runs: 2 to 3 s each on 4 vCPUs, summing to 96 s.", "Its runs, timed or not, include those on the perfect crystal, and any on an element, but not those behind its hull of competing phases."]}}